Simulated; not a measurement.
{"subject": "4H-SiC with Se on 6.25% of the C sites (3.0×10²¹ cm⁻³)", "series": ["Dopants on 6.25% of the C sites of 4H-SiC (3.0×10²¹ cm⁻³)", "Se on C in 4H-SiC"], "host": {"name": "4H-SiC", "space_group": "P6_3mc", "conventional_vectors_ang": {"a": [1.539, -2.665, 0.0], "b": [-3.078, 0.0, 0.0], "c": [0.0, 0.0, -10.077]}, "about": "Its lattice was relaxed beforehand in our DFT code, with r²SCAN.", "conduction_edge_at": "M", "valence_edge_at": "Γ"}, "cell": {"about": "One neutral dopant in a periodic cell with the undoped lattice, so the dopants form an ordered array, all of them substitutional, with no pairs, clusters or compensating defects. It doesn't show whether so much can be dissolved, or how much of it would be active in a real sample. In particular, one neutral dopant can't form a negative DX centre by taking another's electron.", "formula": "Si16C15Se", "nearest_dopants_apart_ang": 6.2, "vectors_ang": [[6.156, 0.0, 0.0], [-3.078, 5.331, 0.0], [0.0, 0.0, 10.077]]}, "structure": {"method": "r²SCAN in VASP 6.6.1 (our patched build), on a k-mesh of 4×4×4, shifted off Γ, with our own optimiser. PBEsol first relaxed 12 starts with no symmetry in a cell of 72 atoms: the dopant on each of the 2 distinct sites, and on the best one or two, with its neighbours moved out or in, with a bond broken in either of two ways, and shaken. r²SCAN then relaxed the lowest few there, each with the symmetry that it nearly had, and the best once more with no symmetry and a bond stretched. The lowest, and up to three others that might be lower at this concentration, were then relaxed in this cell. A form with less symmetry is taken only if it's lower by about 0.03 eV. In r²SCAN, a dopant whose valence differs from the replaced atom's began with a moment, and unless one is given lost it, or was lower without it. A hybrid's own relaxation, which wasn't run, might trap a carrier that this leaves free.", "known_error": "The search can miss a lower form for a dopant with two or more spare electrons. ", "site": "C 2b, beside 4 Si (hexagonal)", "point_group": "3m", "keeps_the_site's_symmetry": true, "dopant's_move_ang": 0.08, "bonds_ang": ["Si 2.224", "Si 2.304", "Si 2.304", "Si 2.304"], "the_replaced_atom's_bonds_ang": ["Si 1.883", "Si 1.883", "Si 1.883", "Si 1.895"], "atoms_near_the_dopant_ang": ["Se 0.000 0.000 0.000", "Si 0.000 0.000 -2.224", "Si 1.896 1.094 0.719", "Si -1.896 1.094 0.719", "Si 0.000 -2.189 0.719"], "other_forms": [{"energy_over_it_eV": 0.19, "site": "C 2a, beside 4 Si (quasi-cubic)", "point_group": "3m", "keeps_the_site's_symmetry": true, "dopant's_move_ang": 0.06, "bonds_ang": ["Si 2.221", "Si 2.313", "Si 2.313", "Si 2.313"]}], "notes": ["The dopant's neighbours lie only 2.36 Å from the next dopant's, so this structure and its levels may be peculiar to this array.", "Another site or form lies close, and the other methods might prefer it."]}, "lattice_strain": {"method": "r²SCAN in VASP 6.6.1 (our patched build): the doped cell's stress, less the undoped cell's and corrected for the plane waves' cutoff and the forces left on its atoms, over the host's stiffness. This is the strain that would free the cell, to first order, averaged over the dopant's orientations. It includes the free carriers' own effect. The bands below are at the undoped lattice, and the gap's further change is the undoped host's under this strain, in r²SCAN.", "known_error": "Against measured lattices, for 17 dopants in Si, Ge, diamond, GaAs, GaSb and two oxides, the median error in the strain over the dopants' density was 0.25 Å³, or 9%, with every sign right, which passed our check. In those oxides, Nb's in SrTiO₃ was 1% too large, and Sn's in In₂O₃ 37% too small. It has no layered host.", "mean_linear_strain_percent": 1.509, "by_axis_percent": {"across c": 1.442, "along c": 1.643}, "linear_strain_over_the_dopants'_density_ang3": 4.99, "gap's_further_change_eV": -0.034}, "bands": {"method": "Each method is a self-consistent run in VASP 6.6.1 (our patched build) on the structure above, with a Gaussian smearing of 0.08 eV and no spin–orbit coupling. Our own script unfolds its orbitals by projecting them on the host's Bloch states. A doped cell's band edge is where most of the weight of the host's edge state has gone, so the dopant's own states may lie in the gap beyond it. Where the dopant splits degenerate states, an edge or valley is the mean of those that fold onto one k-point of the cell. Changes are from the same cell with no dopant, and an edge's own shift is against the mean potential at the cores of the host's atoms beyond the dopant's neighbours. A share on an atom is that of the weight within all the atoms' spheres. Carriers count as free where over half of their orbital (or 35%, if that gives a whole number of them) lies on the host's few states nearest the edge, or nearly all on its nearest dozen, and the edge itself holds some. Two filled orbitals that share one such state evenly count as one. The plane waves reach 430 eV, with the PAW files C_GW, Se_GW and Si_GW. Levels are from the doped cell's valence edge, and their ranges are over the k-points that were run. The dopant's own are the states with over a quarter of their weight on it, within the energies that were looked at. For these levels, an edge that isn't well defined is taken as the undoped cell's, aligned by the potential at the cores, or, in a cell with no free carriers or partly filled band, as its lowest empty level, if that is higher.", "known_error": "Which of a dopant's carriers are bound, and its own levels, weren't checked against measurements, and one dopant in a cell can't be a mixture of charge states. Mo on 6.25% of In₂O₃'s In sites has no free electrons here in HSE06, though measured Mo-doped films have 2 to 5×10²⁰ cm⁻³. In our tests on F in ZnO and Al in Si, a cutoff of 620 eV with finer grids moved the meta-GGAs' change of gap, Fermi level and mass by at most 1%. For Al in 54 atoms of Si, a finer k-mesh moved HSE06's by 3%, 1% and under 1%. The array's shape matters. For 147 dopants in two shapes of cell, scaled to one concentration, r²SCAN's change of gap differed by a median of 0.012 eV (28% of it), and for one in ten by over 0.04 eV, or more than its own size.", "HSE06, a screened hybrid": {"k_mesh": "3×3×3, through Γ", "spin": "It was run without spin.", "outcome": "It gives no free carriers.", "undoped_gap_eV": 3.137, "conduction_edge": {"note": "It isn't well defined, since the dopant spreads its weight over levels that lie well apart.", "split_between": [{"shift_eV": -3.041, "weight_percent": 11}, {"shift_eV": -0.373, "weight_percent": 16}, {"shift_eV": -0.099, "weight_percent": 39}, {"shift_eV": 0.309, "weight_percent": 26}]}, "valence_edge": {"shift_eV": 0.228, "weight_kept_percent": 66, "on_the_dopant_percent": 30.0, "split_between": [{"shift_eV": -0.492, "weight_percent": 30}, {"shift_eV": 0.228, "weight_percent": 66}]}, "gap_between_the_cell's_filled_and_empty_bands_at_the_k_points_run_eV": 0.901, "impurity_bands_in_the_gap": [{"range_at_its_few_k_points_eV": [0.0, 1.64], "on_the_dopant_percent": 10, "on_its_neighbours_percent": 37, "can_hold_electrons": 2}], "energies_looked_at_eV": [-1.2, 6.4], "notes": ["Its k-mesh is too coarse to give a wide band's mean level or filling, and may part one such band into several entries."]}, "r²SCAN, a meta-GGA": {"k_mesh": "6×6×6, shifted off Γ", "spin": "It was run without spin.", "outcome": "It gives no free carriers.", "undoped_gap_eV": 2.605, "conduction_edge": {"note": "It isn't well defined, since the dopant spreads its weight over levels that lie well apart.", "split_between": [{"shift_eV": -2.563, "weight_percent": 11}, {"shift_eV": -0.357, "weight_percent": 16}, {"shift_eV": -0.084, "weight_percent": 40}, {"shift_eV": 0.323, "weight_percent": 25}]}, "valence_edge": {"shift_eV": 0.2, "weight_kept_percent": 67, "on_the_dopant_percent": 29.0, "split_between": [{"shift_eV": -0.471, "weight_percent": 28}, {"shift_eV": 0.2, "weight_percent": 67}]}, "gap_between_the_cell's_filled_and_empty_bands_at_the_k_points_run_eV": 0.525, "impurity_bands_in_the_gap": [{"mean_eV": 0.96, "range_eV": [0.0, 1.52], "filled_percent": 100, "on_the_dopant_percent": 10, "on_its_neighbours_percent": 36, "can_hold_electrons": 2}], "energies_looked_at_eV": [-1.2, 5.8]}, "TASK, a meta-GGA made for band gaps": {"k_mesh": "6×6×6, shifted off Γ", "spin": "It was run without spin.", "outcome": "It gives no free carriers.", "undoped_gap_eV": 2.955, "conduction_edge": {"note": "It isn't well defined, since the dopant spreads its weight over levels that lie well apart.", "split_between": [{"shift_eV": -2.885, "weight_percent": 11}, {"shift_eV": -0.344, "weight_percent": 16}, {"shift_eV": -0.047, "weight_percent": 44}, {"shift_eV": 0.413, "weight_percent": 22}]}, "valence_edge": {"shift_eV": 0.179, "weight_kept_percent": 70, "on_the_dopant_percent": 28.0, "split_between": [{"shift_eV": -0.49, "weight_percent": 26}, {"shift_eV": 0.179, "weight_percent": 70}]}, "gap_between_the_cell's_filled_and_empty_bands_at_the_k_points_run_eV": 0.796, "impurity_bands_in_the_gap": [{"mean_eV": 1.05, "range_eV": [0.0, 1.64], "filled_percent": 100, "on_the_dopant_percent": 9, "on_its_neighbours_percent": 36, "can_hold_electrons": 2}], "energies_looked_at_eV": [-1.1, 6.3]}, "LAK, a meta-GGA made for gaps and bonding": {"k_mesh": "6×6×6, shifted off Γ", "spin": "It was run without spin.", "outcome": "It gives no free carriers.", "undoped_gap_eV": 3.008, "conduction_edge": {"note": "It isn't well defined, since the dopant spreads its weight over levels that lie well apart.", "split_between": [{"shift_eV": -2.885, "weight_percent": 11}, {"shift_eV": -0.4, "weight_percent": 16}, {"shift_eV": -0.105, "weight_percent": 39}, {"shift_eV": 0.341, "weight_percent": 26}]}, "valence_edge": {"shift_eV": 0.211, "weight_kept_percent": 67, "on_the_dopant_percent": 29.0, "split_between": [{"shift_eV": -0.474, "weight_percent": 28}, {"shift_eV": 0.211, "weight_percent": 67}]}, "gap_between_the_cell's_filled_and_empty_bands_at_the_k_points_run_eV": 0.814, "impurity_bands_in_the_gap": [{"mean_eV": 1.02, "range_eV": [0.0, 1.58], "filled_percent": 100, "on_the_dopant_percent": 10, "on_its_neighbours_percent": 37, "can_hold_electrons": 2}], "energies_looked_at_eV": [-1.2, 6.1]}, "agreement": "The methods agree on the number of free carriers."}, "run_times": ["PBEsol relaxation of a doped cell in VASP, 12 runs (72 atoms): 152 to 472 s each on 8 vCPUs (AMD EPYC, Intel Xeon).", "r²SCAN relaxation of a doped cell in VASP, 5 runs (72 atoms): 613 to 883 s each on 32 vCPUs (AMD EPYC, Intel Xeon).", "r²SCAN relaxation of a doped cell in VASP, 3 runs (32 atoms): 384 to 596 s each on 16 vCPUs (AMD EPYC, Intel Xeon).", "r²SCAN relaxation of a doped cell in VASP (32 atoms): 436 s on 8 vCPUs (AMD EPYC).", "r²SCAN bands of the doped cell in VASP (32 atoms): 243 s on 16 vCPUs (AMD EPYC).", "r²SCAN stress of the doped cell in VASP (32 atoms): 656 s on 8 vCPUs (AMD EPYC).", "r²SCAN stress of the undoped cell in VASP (32 atoms): 356 s on 8 vCPUs (AMD EPYC).", "r²SCAN bands of the undoped cell in VASP (32 atoms): 197 s on 16 vCPUs (AMD EPYC).", "r²SCAN bands of the undoped cell with carriers in a uniform background in VASP (32 atoms): 223 s on 16 vCPUs (Intel Xeon).", "TASK bands of the doped cell in VASP (32 atoms): 167 s on 16 vCPUs (Intel Xeon).", "TASK bands of the undoped cell in VASP (32 atoms): 255 s on 16 vCPUs (AMD EPYC).", "TASK bands of the undoped cell with carriers in a uniform background in VASP (32 atoms): 181 s on 16 vCPUs (AMD EPYC).", "LAK bands of the doped cell in VASP (32 atoms): 335 s on 16 vCPUs (AMD EPYC).", "LAK bands of the undoped cell in VASP (32 atoms): 255 s on 16 vCPUs (AMD EPYC).", "LAK bands of the undoped cell with carriers in a uniform background in VASP (32 atoms): 226 s on 16 vCPUs (AMD EPYC).", "HSE06 bands of the doped cell in VASP (32 atoms): 1,164 s on 32 vCPUs (AMD EPYC).", "HSE06 bands of the undoped cell in VASP (32 atoms): 887 s on 32 vCPUs (AMD EPYC)."]}